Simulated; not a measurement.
{"formula": "LiCmSiO4", "space_group": "P2_1/c", "property": "relaxed structure and formation energy", "method": {"name": "r²SCAN", "program": "dft", "known_error": "On compounds of Pa to Cm in our tests, with or without rVV10, it missed over 50 measured formation enthalpies by 0.07 to 0.08 eV per atom and 147 volumes by 2.2% on average."}, "notes": ["DFT took every step of the relaxation. No distortion of lower symmetry was looked for, except any that an order of spins or orbitals brings, so the crystal may be unstable against one.", "The values with spin–orbit coupling rest on a further run, with no atom moved and the spins started along c. All the others leave it out. With Pa to Cm we haven't tested the coupling's effect on the formation energy against measurement, and it can differ much between functionals and between programs.", "The hull is built from a list of measured and predicted phases of these elements, in the same method. Most of those were relaxed by a learned potential and then loosely by DFT, which in a few left the potential's cell as it was.", "In our tests the cohesive energies of Th to Cm missed by up to 1 eV per atom.", "The density takes Cm's mass number as 247.", "A label such as O1 counts that element's sites, in the structure's order.", "Nearly all the compounds of Cm from which the hull is built are copies of like elements' compounds, so a missing competing phase is likelier than usual.", "Curium has no stable isotope, so this crystal is radioactive.", "The gap in r²SCAN is typically 20 to 30% too narrow, by our tests.", "With spin–orbit coupling a gap in r²SCAN is usually too narrow, so it needn't be nearer the real one than the gap without.", "r²SCAN can choose the wrong magnetic order, or give one to a crystal that really has none."], "values": {"formation_energy_eV_per_atom": -3.135, "energy_above_hull_meV_per_atom": 3, "cohesive_energy_eV_per_atom": 6.19, "band_gap_eV": 4.06, "gap_is_direct": true, "least_direct_gap_eV": 4.06, "density_g_per_cm3": 6.47, "volume_Å3_per_atom": 12.69, "magnetic_order": "antiferromagnetic", "kind_of_order_is_decided_in_this_method": true, "net_moment_μB_per_formula_unit": 0.0, "formation_energy_with_spin_orbit_eV_per_atom": -3.123, "band_gap_with_spin_orbit_eV": 3.65, "dimensions_of_bonding": 3, "is_polar": false, "nearest_neighbours_Å": {"Si–O": 1.63, "Li–O": 1.95, "Cm–O": 2.34}, "neighbours": {"Li": "5 O (4 at 1.95 to 2.12 and 1 at 2.70 Å) and 1 Li at 2.67 Å", "Cm": "7 O at 2.34 to 2.51 Å", "Si": "4 O (2 at 1.63, 1 at 1.64 and 1 at 1.66 Å) [SiO₄ tetrahedron, angles 103 to 116°]", "O1": "1 Si at 1.63 Å, 2 Li at 1.95 and 2.12 Å and 1 Cm at 2.41 Å", "O2 and O4": "1 Si at 1.64 to 1.66 Å, 1 Li at 2.02 to 2.06 Å and 2 Cm at 2.36 to 2.51 Å", "O3": "1 Si at 1.63 Å, 2 Cm at 2.34 and 2.36 Å and 1 Li at 2.70 Å"}, "shortest_distances_of_other_pairs_Å": {"Li–Si": 2.93, "Cm–Si": 3.07, "Li–Cm": 3.07, "Cm–Cm": 3.76, "Si–Si": 3.84}, "lowest_mixture_of_other_formulas": [{"formula": "Cm2SiO5", "space_group": "P2_1/c", "share_of_atoms": 0.571, "formation_energy_eV_per_atom": -3.44, "structure_is_by_analogy": true}, {"formula": "Li2SiO3", "space_group": "Cmc2_1", "share_of_atoms": 0.429, "formation_energy_eV_per_atom": -2.734, "structure_is_from": "the Materials Project"}], "energy_above_that_mixture_meV_per_atom": 3}, "structure": {"cell": {"a": 5.516, "b": 6.317, "c": 11.09, "beta": 113.2}, "sites": [["Li", "4e", 0.0767, 0.1325, 0.428], ["Cm", "4e", 0.4408, 0.6184, 0.6504], ["Si", "4e", 0.09, 0.6517, 0.3571], ["O", "4e", 0.1732, 0.6634, 0.9686], ["O", "4e", 0.2132, 0.0674, 0.9409], ["O", "4e", 0.2282, 0.1411, 0.2239], ["O", "4e", 0.2321, 0.6613, 0.2522]], "relaxed_in": "r²SCAN", "before_relaxation": {"source": "a guess, made by putting other elements into another crystal's structure, with its cell estimated from like compounds, by learned potentials and a fit to DFT's volumes", "space_group": "P2_1/c", "cell": {"a": 5.519, "b": 6.334, "c": 11.05, "beta": 113.7}, "sites": [["Li", "4e", 0.0757, 0.133, 0.4283], ["Cm", "4e", 0.4436, 0.6159, 0.6512], ["Si", "4e", 0.0919, 0.6523, 0.3579], ["O", "4e", 0.1778, 0.6635, 0.9718], ["O", "4e", 0.219, 0.068, 0.9424], ["O", "4e", 0.2298, 0.142, 0.2238], ["O", "4e", 0.2358, 0.6632, 0.2529]]}}, "notes_on_the_results": {"notes": ["Through its 5 O, Li shares edges with 1 Li, 2 Cm and 1 Si, and corners with 4 Cm and 3 Si. Through its 7 O, Cm shares edges with 2 Li, 3 Cm and 2 Si, and corners with 4 Li and 3 Si. Through its 4 O, Si shares edges with 1 Li and 2 Cm, and corners with 3 Li and 3 Cm.", "The formation energy is relative to bcc Li, antiferromagnetic distorted double hcp Cm, diamond Si and O₂ molecules.", "Another structure of this formula, one built by analogy with a form of LiTmSiO₄, in space group Pnma, lies 24 meV per atom above the crystal.", "The relaxed crystal is itself among the listed phases, one built by analogy with a form of LiYSiO₄.", "The band gap is direct, at Γ."]}, "run_times": {"relaxation_and_ground_state": ["r²SCAN single point, 4 runs (28 atoms, 24 k-points, spin-polarised): from 27 s to 35 s (both of those: light settings) on 4 vCPUs (AMD EPYC), summing to 2.1 min.", "r²SCAN single point, 12 runs (spin-polarised): from 13 s (56 atoms, 12 k-points, light settings) to 95 s (28 atoms, 108 k-points) on 16 vCPUs, summing to 7.3 min.", "r²SCAN relaxation (28 atoms, 24 k-points, spin-polarised, 9 steps): 63 s on 16 vCPUs (AMD EPYC).", "r²SCAN single point with band energies, 3 runs (28 atoms, spin-polarised): from 16 s (16 k-points, bands at 12 k-points) to 66 s (108 k-points, bands at 73 k-points) on 16 vCPUs (AMD EPYC), summing to 2.0 min.", "r²SCAN+SOC single point with band energies, 2 runs (28 atoms, 16 k-points): 81 s (bands at 12 k-points) and 12 min (with a search for the band edges over many further k-points) on 16 vCPUs (AMD EPYC).", "Together these used 6.4 vCPU-hours."]}}